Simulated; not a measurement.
{"material": "amorphous C₆₁B₂₅H₁₄ at 2.478 g/cm³", "nominal_atomic_percent": {"B": 25.0, "C": 61.0, "H": 14.0}, "how_its_cells_were_made": "Learned potentials (NEPs) cooled 6 melts of about 110 atoms (starting temperature 4000 K) at 35 to 140 K/ps, at the stated density. Of several coolings of each, the amorphous one of lowest energy was annealed by the learned potential PET-MAD. The amorphous ones were 5 from NEP89. VASP, in r²SCAN+rVV10 without spin, then relaxed each glass's atoms at 0 K. Springs hindered gas molecules from forming while it was hot. The density is an input. So fast a quench leaves far more dangling bonds than a real film has, and the composition may really crystallise or unmix.", "remarks": ["Some of these results are doubtful; see the notes after them."], "cell": "Number 5 of 5. One cell's values scatter about the glass's.", "atoms_in_the_cell": {"B": 28, "C": 68, "H": 16}, "structure": {"method": "A learned potential's quench, last relaxed in r²SCAN+rVV10 by our DFT code.", "cubic_cell_side_angstrom": 9.13, "positions_angstrom": {"B": [[0.0, 0.43, 6.39], [0.06, 5.44, 3.4], [5.17, 0.85, 1.2], [5.81, 1.01, 3.1], [8.12, 4.17, 4.25], [4.71, 1.97, 2.34], [4.93, 4.52, 8.3], [1.42, 8.53, 4.69], [9.0, 2.76, 2.6], [8.25, 6.44, 2.31], [1.2, 1.92, 8.15], [2.29, 1.19, 5.64], [3.26, 2.85, 3.72], [1.67, 3.53, 4.13], [7.15, 5.97, 9.05], [2.77, 3.87, 5.36], [1.11, 8.28, 0.85], [6.93, 0.64, 8.77], [4.31, 6.39, 0.04], [5.16, 5.94, 4.92], [5.31, 4.13, 3.56], [1.5, 3.01, 0.91], [6.21, 2.35, 5.34], [1.44, 2.61, 5.58], [6.38, 6.28, 2.35], [6.68, 8.6, 4.73], [7.42, 5.82, 3.78], [6.31, 3.27, 7.89]], "C": [[0.66, 1.87, 1.5], [3.59, 4.78, 6.39], [5.32, 0.98, 8.81], [6.78, 8.82, 6.32], [1.75, 5.93, 8.34], [8.76, 3.92, 8.59], [7.65, 8.43, 0.23], [4.19, 8.4, 3.84], [1.97, 1.92, 4.16], [5.62, 8.56, 3.56], [5.82, 5.55, 3.6], [4.3, 3.47, 2.57], [5.03, 8.28, 1.25], [5.15, 2.16, 7.88], [1.79, 8.17, 3.26], [2.48, 8.76, 5.77], [7.94, 1.74, 9.01], [0.07, 7.06, 6.9], [6.72, 1.9, 3.92], [4.15, 6.94, 5.53], [4.88, 5.08, 0.69], [3.87, 8.38, 5.28], [6.04, 4.72, 7.15], [0.05, 8.73, 8.97], [3.4, 6.26, 6.44], [0.99, 3.54, 8.65], [5.12, 4.7, 5.93], [0.8, 1.74, 6.61], [8.5, 8.07, 2.72], [3.95, 4.25, 1.41], [2.14, 8.37, 7.23], [2.84, 6.83, 8.91], [2.21, 4.49, 8.58], [8.26, 4.22, 5.86], [8.38, 5.25, 8.17], [3.19, 8.19, 2.88], [6.07, 7.85, 2.24], [8.17, 8.14, 4.25], [2.74, 1.54, 8.43], [3.49, 4.06, 7.74], [6.77, 7.51, 7.02], [3.35, 2.22, 6.12], [2.6, 6.92, 7.44], [2.56, 4.21, 0.95], [4.57, 8.9, 8.2], [2.62, 8.23, 0.43], [6.22, 1.98, 6.78], [4.05, 2.76, 5.02], [7.67, 3.04, 8.69], [7.59, 2.91, 3.36], [0.78, 8.15, 2.33], [3.61, 8.22, 1.57], [7.79, 6.88, 4.85], [7.53, 5.2, 6.81], [6.73, 7.41, 8.57], [0.38, 6.1, 7.93], [0.53, 4.01, 3.25], [7.46, 8.21, 1.73], [5.29, 3.52, 4.98], [3.67, 2.47, 7.55], [0.16, 1.22, 0.1], [5.21, 7.7, 8.97], [6.92, 0.76, 7.14], [7.8, 6.66, 6.34], [9.11, 9.09, 4.91], [3.02, 9.13, 8.32], [0.49, 8.46, 7.45], [6.32, 5.3, 1.07]], "H": [[8.64, 6.1, 1.24], [4.83, 8.85, 7.17], [3.85, 1.3, 1.72], [8.22, 3.23, 6.29], [0.73, 6.13, 4.13], [5.82, 7.07, 6.74], [6.77, 4.35, 1.36], [7.2, 3.19, 2.35], [9.01, 0.87, 4.31], [1.35, 1.37, 3.5], [4.63, 9.04, 5.72], [2.01, 4.93, 1.59], [0.18, 4.51, 6.0], [1.25, 1.11, 1.99], [3.02, 1.78, 0.33], [0.78, 6.87, 6.07]]}}, "density": {"method": "It's an input.", "g_per_cm3": 2.48}, "pressure": {"method": "The static pressure at that density, in r²SCAN+rVV10 by our DFT code.", "known_error": "It was within 1.5 GPa of VASP's in 19 films. It depends on the quench, and isn't a prediction of a deposited film's stress.", "gpa": 6.5}, "thermal_conductivity": {"method": "Calculated by the harmonic theory of Allen and Feldman, in r²SCAN+rVV10 without spin, by our plane-wave PAW DFT code. That relaxed the cell's atoms again at its volume, to 0.003 eV/Å, and found its force constants by perturbation theory, at 500 eV and the k-point (¼, ¼, ¼). They were interpolated to 4×4×4 wavevectors. The long-ranged forces of the Born charges are left out in this cell, where the filled and empty levels at that k-point, which may be a defect's, lie within 0.5 eV, and the levels there are smeared by 0.05 eV. A mode's diffusivity sums its couplings to the others by the heat flux, and we gave that sum's delta function a Gaussian's standard deviation of 2.5 meV, which is four spacings of the lower half of the modes. The modes have Bose–Einstein statistics, and the structure is frozen at every temperature. Anharmonicity, the long free paths of sound waves, any electrons' heat and a film's interfaces are left out.", "known_error": "It failed its check, and can read far too low. For 17 films of silicon nitride, silicon and carbon at room temperature, it gave a median 0.7 of the measured value, and 0.4 to 1.0 for eight in ten. It told them apart no better than one constant does. Hydrogenated silicon came out at a third of the measured value, and a bulk diamond-like carbon at under a tenth. Three carbon films read 0.8 to 1.5 at room temperature, and 0.4 to 0.9 at 100 K.", "cautions": ["Some of these results are doubtful; see the notes after them."], "at_300_k_w_per_m_k": 1.74, "along_x_y_and_z_at_300_k_w_per_m_k": [1.84, 1.55, 1.82], "by_temperature_w_per_m_k": {"100 K": 0.416, "150 K": 0.778, "200 K": 1.14, "250 K": 1.46, "300 K": 1.74, "400 K": 2.14, "500 K": 2.4, "600 K": 2.58}, "notes_on_the_results": {"cautions": ["In this cell, halving or doubling the Gaussian changes the value at 100 K by 31%."]}}, "notes_on_the_results": {"remarks": ["1 of the 6 melts ended with crystallites or stacked layers, and is left out."]}, "run_times": ["r²SCAN+rVV10 relaxation, perturbation theory and Allen–Feldman sums in our DFT code (112 atoms): 301 s on 16 vCPUs (AMD EPYC)."]}